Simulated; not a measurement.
{"formula": "Ca2SnSe4", "space_group": "Pnma", "property": "electric field gradients and quadrupole couplings", "method": {"name": "r²SCAN+rVV10", "program": "dft", "known_error": "In our tests on 74 crystals, 83 quadrupole couplings of various elements lay typically 10% from the measured ones, and within 25% four times in five, though small ones can be far off."}, "notes": ["The gradients are for atoms at rest. Vzz is the tensor's principal value of largest size. A coupling is the size of eQVzz/h, for the isotope's tabulated quadrupole moment Q (Stone, IAEA, INDC(NDS)-0833, 2021). A site's number counts its element's sites in the structure's order.", "Spin–orbit coupling is left out, which can move the gradients at and beside Sn. In our tests it moved some heavy elements' by next to nothing, and Bi's in Bi₂Se₃ by over half.", "The remaining notes are on the crystal's structure and ground state.", "The gap in r²SCAN+rVV10 is typically 20 to 30% too narrow, by our tests.", "With spin–orbit coupling a gap in r²SCAN+rVV10 is usually too narrow, so it needn't be nearer the real one than the gap without."], "caution": "Some of these results are doubtful; see the notes after them.", "values": {"sites": {"Ca1": {"Vzz_1e21_V_per_m2": -0.65, "asymmetry": 0.98, "isotope": "43Ca", "quadrupole_coupling_size_MHz": 0.637, "highest_NQR_line_MHz": 0.122}, "Ca2": {"Vzz_1e21_V_per_m2": 0.76, "asymmetry": 0.07, "Vzz_axis": "at 83° to its shortest bond (to Se)", "isotope": "43Ca", "quadrupole_coupling_size_MHz": 0.749, "highest_NQR_line_MHz": 0.16}, "Sn": {"Vzz_1e21_V_per_m2": -2.75, "asymmetry": 0.32}, "Se1": {"Vzz_1e21_V_per_m2": 31.1, "asymmetry": 0.15}, "Se2": {"Vzz_1e21_V_per_m2": 35.4, "asymmetry": 0.1}, "Se3": {"Vzz_1e21_V_per_m2": 31.6, "asymmetry": 0.08}}}, "structure": {"cell": {"a": 14.447, "b": 8.51, "c": 6.826}, "sites": [["Ca", "4a", 0, 0, 0], ["Ca", "4c", 0.2292, 0.25, 0.4889], ["Sn", "4c", 0.4084, 0.25, 0.9095], ["Se", "4c", 0.0688, 0.25, 0.7446], ["Se", "4c", 0.4072, 0.25, 0.2755], ["Se", "8d", 0.1709, 0.519, 0.2432]], "relaxed_in": "r²SCAN+rVV10", "starting_structure": "a guess, made by putting other elements into another crystal's structure, and relaxing or resizing it with learned potentials"}, "ground_state": {"method": "r²SCAN+rVV10", "program": "dft", "energy_above_hull_meV_per_atom": 37, "magnetic_order": "none"}, "notes_on_the_results": {"notes": ["Where the asymmetry is near 1, Vzz's sign and axis say little.", "The remaining notes are on the crystal's structure and ground state.", "The ground state's band edges weren't searched for again with spin–orbit coupling, so its gap with that may be too wide."]}, "run_times": {"this_property": ["r²SCAN+rVV10 single point with electric field gradients (28 atoms, 48 k-points): 29 s on 16 vCPUs (AMD EPYC)."]}}